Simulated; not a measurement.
{"formula": "CoAs2Te2O10", "space_group": "P-1", "property": "magnetic ordering temperature, exchange couplings and magnons", "method": {"name": "r²SCAN+U (U = 2.3 eV on Co) fit to collinear orders' energies, with a classical Monte Carlo", "program": "The DFT code and UppASD 6.0.2", "known_error": "On oxides and fluorides with a U it was mostly too low, and came within a quarter of the measured ordering temperature for 7 of 9 in our first test but only 1 of 11 in a second, where it gave 0.1 to 2 times the measured one, and it was far too high for a ferromagnetic iodide."}, "notes": ["The couplings are from the energies of collinear orders, with the relaxed crystal held. 14 runs were made, in cells of up to 30 atoms. The k-meshes have 30 to 36 points.", "They are fitted to E = −Σ J e·e over pairs of unit vectors, so a positive J favours parallel spins. There are 7 couplings, out to 8.8 Å, which take in those of longer bonds. They have as many terms as there are energies, so nothing tests the fit.", "The magnons are from linear spin-wave theory without anisotropy.", "The Curie–Weiss temperature is much rougher than an ordering temperature, and can have the wrong sign where couplings compete.", "A coupling's neighbours are the number of such pairs that an atom of its first site has, on average.", "With the same couplings, quantum spins S would have mean-field and Curie–Weiss temperatures (S + 1)/S times as large as these classical ones.", "With a U the couplings and magnons may still be too strong. Classical spins order too low, which can hide that in the temperature.", "The values leave out spin–orbit coupling.", "The remaining notes are on the crystal's structure and ground state.", "In our tests on oxides, the gap in r²SCAN with a U missed measured ones by 0.5 eV on average, and was about as often too wide as too narrow.", "r²SCAN+U can choose the wrong magnetic order, or give one to a crystal that really has none."], "values": {"neel_temperature_K": 12, "mean_field_temperature_K": 22, "curie_weiss_temperature_K": -21, "model_keeps_the_order": true, "magnon_bandwidth_meV": 3.9, "fastest_magnon_speed_km_per_s": 3.2, "slowest_magnon_speed_km_per_s": 0.51, "mean_spins_with_what_they_induce_μB": {"Co": 3.0}, "chief_couplings": [{"pair": "Co–Co", "distance_Å": 4.76, "neighbours": 2, "spins": "parallel", "J_meV": 0.07}, {"pair": "Co–Co", "distance_Å": 6.27, "neighbours": 2, "spins": "opposed", "J_meV": -0.04}, {"pair": "Co–Co", "distance_Å": 6.3, "neighbours": 2, "spins": "opposed", "J_meV": -2.23}, {"pair": "Co–Co", "distance_Å": 6.36, "neighbours": 2, "spins": "opposed", "J_meV": -0.02}, {"pair": "Co–Co", "distance_Å": 6.8, "neighbours": 2, "spins": "opposed", "J_meV": -0.5}, {"pair": "Co–Co", "distance_Å": 8.12, "neighbours": 2, "spins": "parallel", "J_meV": -0.03}, {"pair": "Co–Co", "distance_Å": 8.78, "neighbours": 2, "spins": "parallel", "J_meV": 0.0}]}, "structure": {"cell": {"a": 4.759, "b": 6.27, "c": 6.301, "alpha": 88.6, "beta": 68.58, "gamma": 74.76}, "sites": [["Co", "1a", 0, 0, 0], ["As", "2i", 0.3369, 0.8881, 0.3994], ["Te", "2i", 0.262, 0.4106, 0.1947], ["O", "2i", 0.0144, 0.0299, 0.3116], ["O", "2i", 0.2645, 0.62, 0.4171], ["O", "2i", 0.2899, 0.6508, 0.9597], ["O", "2i", 0.358, 0.1673, 0.8693], ["O", "2i", 0.4067, 0.1727, 0.4303]], "relaxed_in": "r²SCAN+U (U = 2.3 eV on Co)", "starting_structure": "a calculated one from the Open Quantum Materials Database"}, "ground_state": {"method": "r²SCAN+U", "program": "dft", "energy_above_hull_meV_per_atom": 62, "magnetic_order": "antiferromagnetic"}, "notes_on_the_results": {"notes": ["All of one atom's couplings add up to: Co +5.68 meV. In such a sum each counts as positive where it favours this order. In the model, parallel spins lie 5.6 meV per spin above this order, with the structure held.", "In the model this order is stable against every small turn, so no spiral, canting or other order lies lower."]}, "run_times": {"this_property": ["r²SCAN+U single point, 14 runs (30 atoms, spin-polarised): from 13 s to 20 s (both of those: 36 k-points) on 16 vCPUs (AMD EPYC), summing to 3.8 min.", "UppASD, classical Heisenberg Monte Carlo temperature scan with the model's ground state and spin waves (2 spins and 14 couplings per cell, supercells of some thousands of spins): 23 s on 16 vCPUs (AMD EPYC).", "Together these used 66 vCPU-minutes."]}}